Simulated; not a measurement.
{"formula": "C17H10BrNO3", "space_group": "P-1", "property": "band gap", "method": {"name": "HSE06, without phonons or spin–orbit coupling, but for the values that name the coupling", "program": "dft", "known_error": ""}, "notes": ["HSE06's band edges were sought on its k-mesh, at points where the ground state's bands lie at or near their edges, and where its own levels pointed to a narrower gap. So a place that symmetry doesn't fix is usually taken from those bands, and is only rough.", "Coordinates of k are in the reciprocal axes of the conventional cell."], "values": {"band_gap_eV": 3.09, "gap_type": "indirect", "valence_top_at": "zone-boundary point k = (0, 0.5, −0.5)", "conduction_bottom_at": "zone-boundary point k = (0.5, −0.5, 0)", "least_direct_gap_eV": 3.15, "least_direct_gap_at": "near k = (0.11, −0.49, 0.37)", "band_gap_with_spin_orbit_eV": 3.09}, "structure": {"cell": {"a": 7.357, "b": 7.705, "c": 11.877, "alpha": 97.73, "beta": 93.63, "gamma": 101.77}, "sites": [["C", "2i", -0.0015, 0.2679, 0.1046], ["C", "2i", 0.0154, 0.2515, 0.9883], ["C", "2i", 0.0957, 0.7901, 0.3581], ["C", "2i", 0.1255, 0.2457, 0.3063], ["C", "2i", 0.1258, 0.2176, 0.1794], ["C", "2i", 0.1613, 0.0963, 0.3665], ["C", "2i", 0.1662, 0.191, 0.945], ["C", "2i", 0.1813, 0.8007, 0.4661], ["C", "2i", 0.2529, 0.1259, 0.4786], ["C", "2i", 0.2649, 0.9689, 0.5288], ["C", "2i", 0.2743, 0.1539, 0.1333], ["C", "2i", 0.2973, 0.1443, 0.0179], ["C", "2i", 0.3343, 0.2992, 0.5396], ["C", "2i", 0.3582, 0.9833, 0.6392], ["C", "2i", 0.4221, 0.3059, 0.6449], ["C", "2i", 0.4039, 0.6091, 0.1877], ["C", "2i", 0.435, 0.1513, 0.6936], ["H", "2i", 0.0287, 0.6607, 0.3099], ["H", "2i", 0.0899, 0.7176, 0.069], ["H", "2i", 0.1748, 0.1758, 0.8536], ["H", "2i", 0.1818, 0.6795, 0.5028], ["H", "2i", 0.2535, 0.5796, 0.1943], ["H", "2i", 0.324, 0.4191, 0.5042], ["H", "2i", 0.3729, 0.1127, 0.1901], ["H", "2i", 0.3652, 0.864, 0.6766], ["H", "2i", 0.4152, 0.0981, 0.9841], ["H", "2i", 0.4402, 0.5474, 0.1064], ["O", "2i", 0.0979, 0.3851, 0.3571], ["O", "2i", 0.4713, 0.7994, 0.201], ["O", "2i", 0.4944, 0.546, 0.2796], ["N", "2i", 0.0892, 0.9347, 0.3078], ["Br", "2i", 0.2133, 0.6497, 0.8434]], "relaxed_in": "r²SCAN+rVV10", "starting_structure": "a measured one from the Crystallography Open Database"}, "ground_state": {"method": "r²SCAN+rVV10", "program": "dft", "energy_above_hull_meV_per_atom": 320, "band_gap_eV": 2.36, "magnetic_order": "none"}, "notes_on_the_results": {"notes": ["Spin–orbit coupling doesn't change the gap in r²SCAN on this structure, and so is taken not to change HSE06's.", "The remaining notes are on the crystal's structure and ground state.", "Its volume ends 6% smaller than in the measured structure from which it began. The calculation leaves out thermal and zero-point expansion."]}, "run_times": {"this_property": ["HSE06 single point with band energies (64 atoms, 18 k-points, bands at 8 k-points): 45 s on 32 vCPUs (Intel Xeon).", "r²SCAN single point, 2 runs (64 atoms): 10 s (18 k-points) and 46 s (64 k-points) on 16 vCPUs (Intel Xeon).", "r²SCAN single point with band energies, 3 runs (64 atoms, 18 k-points): from 8 s (bands at 15 k-points) to 54 s (bands at 94 k-points) on 16 vCPUs, summing to 93 s.", "r²SCAN+SOC single point with band energies (64 atoms, 18 k-points, with a search for the band edges over many further k-points): 64 s on 16 vCPUs (Intel Xeon).", "Together these used 81 vCPU-minutes.", "Of these, the runs added for a study of the band edges with spin–orbit coupling (methods run: r²SCAN, r²SCAN+SOC) used 57 vCPU-minutes.", "A calculation may also rest on runs that weren't added for it."]}}